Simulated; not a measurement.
{"series": "Guests put into the same voids of amorphous Ta₅₀Si₂₀N₃₀, in which only the guest changes", "guest": "Mo", "host": "amorphous Ta₅₀Si₂₀N₃₀", "what": "One extra Mo atom, put in turn into each cell's roomiest void and the roomiest that lies 4.5 Å or more from that, and the lowest way that was found out of the place in which it comes to rest. That can be the site of a host atom, which it has pushed away. These are single hops, often uphill or with neighbours moving too, and not a path across the film.", "method": "Plane-wave PAW DFT in our DFT code, in neutral cells at the host's own lattice, with a Gaussian smearing of 0.1 eV and no vibrational terms. r²SCAN relaxed the atoms to about 0.025 eV/Å, and ran climbing-image elastic bands to 0.06, at the one k-point (¼, ¼, ¼) and without the program's default test that a top has only one unstable direction. Its energies are single points with a search for lower electronic states, on a shifted 2×2×2 mesh, with a smooth cutoff centred on 510 eV, and are extrapolated to no smearing. PBEsol and RPBE have the same structures, scaled to the host's volume in that functional, with no relaxation or search of their own, so a very low barrier can come out negative. They start from r²SCAN's state, or for a foreign guest from V to Ni afresh, with a moment on it.", "search": "The learned potential PET-MAD-S 1.6 let the guest fall, up to six times, to any lower state that it found within 2 Å or behind a barrier under 0.3 eV. It then pulled it in up to 16 directions until it rested in a well 2 Å or more away, and relaxed up to six of those paths. r²SCAN ran up to four of the lowest. From r²SCAN's start, another learned potential then made bands to up to 32 points around the guest, and r²SCAN ran up to three of the lowest. Where r²SCAN met a lower start, both searches proposed again from there, for up to six rounds in all. r²SCAN's lowest band from the last start that moves the guest 1.8 Å or more is given, with any that ends in a well preferred. In 1 of the voids a like guest's result pointed to a much lower path or site, so its path, or its whole structure with this guest in its place, was tried too, with more rounds from any lower start. ", "definitions": "The solution energy is the cell's with the guest, less the host's and that of an atom of the guest's element. Where the host relaxed to a lower state once the guest was taken out, that state is the reference (host_settled_by_eV). The barrier is the path's top over its start, and the top over the element is the sum of those two. Any settling of the glass along the path counts in its top and end. Where the guest's resting place includes the chief moves of a still lower state, which the same cell reached once a guest was taken out in another run, that one is the reference (host_settled_in_another_run_by_eV). An element's reference is its crystal, relaxed in each functional: body-centred cubic Mo. A rate is (kT/h) exp(−barrier/kT), with that prefactor assumed, for a guest that is already at the start. It ignores the hop back, and so is no rate of diffusion. Neighbours lie within 0.45 Å of the sum of the two covalent radii. Charges and volumes are Bader's, and are null where the program warned of unstable basins at or beside the guest, and for Be, whose charges proved erratic. Moments are Hirshfeld's, and in a host that is otherwise no magnet a small one on the cell alone may be an artefact. atoms_near lists those within 3.6 Å of the guest, by their x, y and z from it in Å. band is at the one k-point, and gives each image's distance of the guest from its start in Å, and its energy in eV. Of the other bands, an unfinished one was usually stopped as too high, so its top is no saddle, and one to no well ends under 0.05 eV below its top. band's_warnings are the program's own codes. estimated_change_at_a_relaxed_volume_eV comes from the pressures and the bulk modulus, and isn't included in any value.", "lab_check": "This missed its check. It rests on three loose measurements of Cu's activation energy, with a mark of 25% on average. The last probably includes the energy of solution, and our mean top over the element is 58% under it. We found no value that we could use for amorphous Ta–N, Ta–Si–N, Ti–Si–N, W–N or a carbide. In 32 scored cases in metallic glasses the same barrier was on average 53% off, and too low in all. So these single hops' barriers and rates shouldn't be taken for those of long-range diffusion. No solution energy was checked.", "known_errors": "Sites differ, so in nitrides and carbides a case's mean solution energy has a standard error of about 0.24 eV (34% of its typical size), and its mean barrier one of 0.23 eV (18%). In other hosts those are 0.16 eV (26%) and 0.18 eV (16%). A missed path leaves a barrier too high, and a missed site leaves a solution energy too high and usually its barrier too low. A settling of the glass that no run exposed counts as binding, and leaves a solution energy too low. The later rounds of the search lowered the first round's top by over 0.1 eV in 161 of 791 voids. In 5% of hops the motion across the top is chiefly the host's, so the barrier of the guest's own step may differ. In 15 cases, a search twice as hard from another seed moved 90 solution energies by a mean of 0.24 eV (31% of their mean size): 22 down and 14 up by over 0.1 eV, and at worst by 2.0. It moved 88 barriers by a mean of 0.29 eV (22% of their mean size): 22 down and 24 up by over 0.1 eV, and at worst by 2.5. It moved those 15 cases' mean barriers by a mean of 0.16 eV (12% of their mean size). Going from the one k-point to the mesh moved 1309 barriers of voids and vacancies by a mean of 0.05 eV (5% of their mean size), and a 3×3×3 mesh then moved 16 voids' barriers by a mean of 0.02 eV (1% of their mean size). VASP's r²SCAN, on the same structures, differed from 23 barriers by a mean of 0.005 eV (0.5% of their mean size). The test of a top's order left 13 voids' barriers unchanged, 12 of them in metallic glasses. Three more, in trial cells of nitrides, gave no comparison, as the repeat found a lower start. No larger cell was tried.", "the_host": {"cells": "3 periodic cells with no surface, chosen from four or five for a low energy and no strong Bragg peak, though so small a cell can be partly ordered or demixed. Learned potentials quenched them from the melt (NEP89, under 1 GPa, at about 9, 30 and 100 K/ps), with springs to keep hot anions from pairing. The learned PET-MAD-S 1.6 annealed each briefly and kept whichever of 750 or more local disturbances, swaps of unlike atoms among them, lowered it, and r²SCAN relaxed it to about zero stress. Such a glass can still settle further, and a deposited film can be more porous, less pure or crystalline.", "atoms_in_a_cell": {"N": 33, "Si": 22, "Ta": 55}, "in_r²SCAN_without_spin": {"density_g_cm3": 12.28, "one_cell's_rough_bulk_modulus_GPa": 220, "states_at_the_Fermi_level_per_eV_and_atom": 0.37, "mean_Bader_charges_e": {"N": -1.72, "Si": -0.85, "Ta": 1.37}}}, "over_the_voids": {"solution_energy_eV": {"count": 6, "mean": {"PBEsol": 0.21, "RPBE": 0.3}, "r²SCAN's_range": [-0.62], "r²SCAN's_standard_error": 0.21, "methods'_agreement_beyond_0.05_eV": {"on_each_member's_sign": {"agree": 6, "disagree": 0}, "on_each_pair's_order": {"agree": 12, "disagree": 0, "too_close_to_tell": 3}}}, "barrier_eV": {"count": 6, "mean": {"r²SCAN": 1.87, "PBEsol": 1.93, "RPBE": 1.76}, "r²SCAN's_range": [2.9], "r²SCAN's_standard_error": 0.32, "methods'_agreement_beyond_0.05_eV": {"on_each_member's_sign": {"agree": 6, "disagree": 0}, "on_each_pair's_order": {"agree": 15, "disagree": 0}}}, "top_over_the_element_eV": {"count": 6, "mean": {"r²SCAN": 2.15, "PBEsol": 2.13, "RPBE": 2.06}, "r²SCAN's_range": [1.0, 3.1], "r²SCAN's_standard_error": 0.31, "methods'_agreement_beyond_0.05_eV": {"on_each_member's_sign": {"agree": 6, "disagree": 0}, "on_each_pair's_order": {"agree": 13, "disagree": 0, "too_close_to_tell": 2}}}}, "voids": [{"cell": 1, "solution_energy_eV": {"r²SCAN": 0.2, "PBEsol": 0.12, "RPBE": 0.21}, "barrier_eV": {"PBEsol": 0.89, "RPBE": 0.79}, "top_over_the_element_eV": {"r²SCAN": 1.0, "PBEsol": 1.02, "RPBE": 1.0}, "end_over_start_eV": {"r²SCAN": -0.36, "PBEsol": -0.17, "RPBE": -0.23}, "log10_of_the_hop's_rate_per_s": {"100 °C": {"r²SCAN": 2.0, "PBEsol": 0.8, "RPBE": 2.3, "spread": 1.5}, "400 °C": {"r²SCAN": 7.1, "PBEsol": 6.4, "RPBE": 7.3, "spread": 0.9}}, "in_r²SCAN": {"start's_distance_from_the_void_Å": 0.5, "at_the_start": {"neighbours": {"N": {"count": 1, "shortest_Å": 2.15, "mean_Å": 2.15}, "Si": {"count": 4, "shortest_Å": 2.38, "mean_Å": 2.6}, "Ta": {"count": 7, "shortest_Å": 2.64, "mean_Å": 3.02}}, "charge_e": 0.13, "volume_Å³": 16.2, "moment_μB": 0.0}, "host_atoms_displaced_over_1_Å_at_the_start": {}, "rise_in_the_cell's_pressure_on_insertion_GPa": 1.73, "estimated_change_at_a_relaxed_volume_eV": {"solution_energy": -0.06, "barrier": 0.0}, "at_the_top": {"neighbours": {"Si": {"count": 5, "shortest_Å": 2.39, "mean_Å": 2.65}, "Ta": {"count": 5, "shortest_Å": 2.69, "mean_Å": 3.1}}, "charge_e": -0.06, "volume_Å³": 18.0, "moment_μB": 0.0, "atoms_near": "Si -0.50 0.11 -2.33; Si -1.47 -1.46 1.26; Ta 0.90 -1.05 2.31; Si 1.31 1.61 1.77; Ta 2.04 1.19 -1.44; Si 2.69 -0.48 0.46; Ta -1.44 1.01 2.18; Si 1.32 -2.55 -0.56; Si -3.41 0.34 0.49; N -1.62 2.89 -1.09; Ta -0.05 3.59 0.24"}, "moving_most_across_the_top": "the guest", "at_the_end": {"neighbours": {"Si": {"count": 6, "shortest_Å": 2.33, "mean_Å": 2.51}, "Ta": {"count": 5, "shortest_Å": 2.88, "mean_Å": 3.15}}, "charge_e": -0.04, "volume_Å³": 17.0, "moment_μB": 0.0}, "jump_Å": 2.28, "neighbours_left_behind": 8, "other_atoms_that_moved_over_1_Å": [], "band": [[0.0, 0.0], [0.1, 0.01], [0.6, 0.56], [1.1, 0.83], [0.81], [2.0, 0.44], [2.2, -0.03], [2.3, -0.36]], "other_bands'_tops_eV": ["0.98", "0.98", "0.99", "0.99"], "moved_with_spin": false, "rise_in_the_cell's_pressure_from_start_to_top_GPa": 0.01}}, {"cell": 1, "solution_energy_eV": {"r²SCAN": 0.32, "PBEsol": 0.3, "RPBE": 0.4}, "barrier_eV": {"r²SCAN": 1.39, "PBEsol": 1.24, "RPBE": 1.25}, "top_over_the_element_eV": {"PBEsol": 1.54, "RPBE": 1.65}, "end_over_start_eV": {"r²SCAN": -0.24, "RPBE": -0.29}, "log10_of_the_hop's_rate_per_s": {"100 °C": {"r²SCAN": -5.8, "PBEsol": -3.9, "RPBE": -4.0, "spread": 1.9}, "400 °C": {"r²SCAN": 2.8, "PBEsol": 3.8, "RPBE": 3.8, "spread": 1.0}}, "in_r²SCAN": {"start's_distance_from_the_void_Å": 0.3, "at_the_start": {"neighbours": {"N": {"count": 2, "shortest_Å": 2.2, "mean_Å": 2.22}, "Si": {"count": 3, "shortest_Å": 2.45, "mean_Å": 2.6}, "Ta": {"count": 8, "shortest_Å": 2.65, "mean_Å": 2.93}}, "charge_e": 0.13, "volume_Å³": 14.8, "moment_μB": 0.0, "atoms_near": "N 0.24 1.84 1.18; N -1.58 1.28 -0.94; Si 0.99 -1.70 -1.47; Si 2.28 -0.59 0.78; Ta -0.06 -2.37 1.17; Ta -1.85 1.40 1.31; Ta -0.67 -0.06 -2.68; Ta 0.29 2.32 -1.50; Ta 0.79 0.30 2.73; Si -2.56 -1.09 0.69; Ta 2.30 2.03 0.69; Ta 2.82 0.41 -1.57; Ta -1.82 -2.41 -1.36; N 1.33 1.01 -2.88; N 0.44 -1.80 3.01"}, "host_atoms_displaced_over_1_Å_at_the_start": {"Ta": 1}, "rise_in_the_cell's_pressure_on_insertion_GPa": 1.23, "estimated_change_at_a_relaxed_volume_eV": {"solution_energy": -0.03, "barrier": 0.01}, "at_the_top": {"neighbours": {"N": {"count": 1, "shortest_Å": 2.19, "mean_Å": 2.19}, "Si": {"count": 2, "shortest_Å": 2.38, "mean_Å": 2.47}, "Ta": {"count": 7, "shortest_Å": 2.65, "mean_Å": 2.84}}, "charge_e": -0.17, "volume_Å³": 16.6, "moment_μB": 0.0}, "moving_most_across_the_top": "the guest", "at_the_end": {"neighbours": {"Si": {"count": 5, "shortest_Å": 2.52, "mean_Å": 2.68}, "Ta": {"count": 8, "shortest_Å": 2.65, "mean_Å": 3.17}}, "charge_e": 0.11, "volume_Å³": 17.4, "moment_μB": 0.0}, "jump_Å": 3.17, "neighbours_left_behind": 7, "other_atoms_that_moved_over_1_Å": ["Si 3.0", "Si 1.8"], "band": [[0.0, 0.0], [0.0, 0.62], [0.0, 0.27], [0.2, 0.23], [0.8, 1.35], [0.8], [1.6, 0.75], [1.8, 1.1], [2.3, 0.89], [2.7, 0.28], [3.2, -0.25]], "other_bands'_tops_eV": ["1.85", "1.86", "2.21 (unfinished)", "2.22 (unfinished)", "2.27 (unfinished)", "3.47 (unfinished)"], "moved_with_spin": false, "rise_in_the_cell's_pressure_from_start_to_top_GPa": -0.16}}, {"cell": 2, "doubts": ["Some of these results are doubtful; see the notes after them."], "solution_energy_eV": {"r²SCAN": -0.62, "PBEsol": -0.77, "RPBE": -0.52}, "barrier_eV": {"r²SCAN": 2.64, "PBEsol": 2.77, "RPBE": 2.49}, "top_over_the_element_eV": {"r²SCAN": 2.02, "PBEsol": 2.0, "RPBE": 1.97}, "end_over_start_eV": {"r²SCAN": 2.52, "PBEsol": 2.84, "RPBE": 2.4}, "log10_of_the_hop's_rate_per_s": {"100 °C": {"r²SCAN": -22.8, "PBEsol": -24.6, "RPBE": -20.7, "spread": 3.9}, "400 °C": {"r²SCAN": -6.6, "PBEsol": -7.6, "RPBE": -5.5, "spread": 2.1}}, "host_settled_by_eV": {"r²SCAN": 1.43}, "in_r²SCAN": {"start's_distance_from_the_void_Å": 0.5, "at_the_start": {"neighbours": {"N": {"count": 1, "shortest_Å": 2.12, "mean_Å": 2.12}, "Si": {"count": 3, "shortest_Å": 2.39, "mean_Å": 2.65}, "Ta": {"count": 8, "shortest_Å": 2.71, "mean_Å": 2.92}}, "charge_e": -0.09, "volume_Å³": 16.3, "moment_μB": 0.0}, "host_atoms_displaced_over_1_Å_at_the_start": {"N": 4, "Si": 1, "Ta": 2}, "rise_in_the_cell's_pressure_on_insertion_GPa": 0.96, "estimated_change_at_a_relaxed_volume_eV": {"solution_energy": -0.02, "barrier": -0.11}, "at_the_top": {"neighbours": {"N": {"count": 1, "shortest_Å": 2.1, "mean_Å": 2.1}, "Si": {"count": 1, "shortest_Å": 2.29, "mean_Å": 2.29}, "Ta": {"count": 7, "shortest_Å": 2.54, "mean_Å": 2.88}}, "charge_e": -0.17, "volume_Å³": 18.1, "moment_μB": 0.0}, "moving_most_across_the_top": "the guest", "at_the_end": {"neighbours": {"N": {"count": 2, "shortest_Å": 2.14, "mean_Å": 2.3}, "Si": {"count": 1, "shortest_Å": 2.29, "mean_Å": 2.29}, "Ta": {"count": 8, "shortest_Å": 2.54, "mean_Å": 2.92}}, "charge_e": -0.17, "volume_Å³": 17.5, "moment_μB": 0.0}, "jump_Å": 2.17, "neighbours_left_behind": 7, "other_atoms_that_moved_over_1_Å": ["Si 1.4"], "band": [[0.0, 0.0], [0.2, 0.81], [0.2, 0.81], [0.2, 0.83], [0.1, 0.5], [0.2, 0.63], [0.1, 0.12], [0.4, 1.27], [1.3, 2.48], [2.0, 2.62], [2.2, 2.55]], "other_bands'_tops_eV": ["2.62", "2.82 (unfinished)", "2.89 (unfinished)", "3.19 (unfinished)", "3.23 (unfinished)", "3.24 (unfinished)"], "moved_with_spin": false, "rise_in_the_cell's_pressure_from_start_to_top_GPa": 1.48}, "notes_on_the_results": {"doubts": ["The host settled by 1.4 eV around this guest, so its cell is no longer quite the one that other guests met."]}}, {"cell": 2, "doubts": ["Some of these results are doubtful; see the notes after them."], "barrier_eV": {"PBEsol": 2.14, "RPBE": 1.73}, "end_over_start_eV": {"PBEsol": 1.65, "RPBE": 1.45}, "log10_of_the_hop's_rate_per_s": {"100 °C": {"r²SCAN": -13.3, "PBEsol": -16.0, "RPBE": -10.5, "spread": 5.5}, "400 °C": {"PBEsol": -2.9, "RPBE": 0.2}}, "host_settled_in_another_run_by_eV": {"r²SCAN": 0.65}, "in_r²SCAN": {"start's_distance_from_the_void_Å": 1.0, "at_the_start": {"neighbours": {"N": {"count": 4, "shortest_Å": 2.01, "mean_Å": 2.14}, "Si": {"count": 2, "shortest_Å": 2.44, "mean_Å": 2.59}, "Ta": {"count": 9, "shortest_Å": 2.92, "mean_Å": 3.13}}, "charge_e": 1.08, "volume_Å³": 13.2, "moment_μB": 0.0, "atoms_near": "N 0.54 -1.93 0.10; N 1.62 -0.17 -1.35; N -0.85 1.27 1.60; N 1.76 0.79 1.10; Si -1.68 0.42 -1.72; Si -2.51 -1.07 0.10; Ta -0.85 -2.36 -1.49; N 0.06 -1.14 2.73; Ta 0.38 2.83 0.98; Ta 1.89 -1.51 1.86; Ta 0.53 0.06 -3.02; Ta -2.53 1.72 0.42; Ta -1.84 -0.36 2.60; Ta 2.52 1.63 -1.15; Ta 0.85 0.89 3.00; Ta -0.71 -2.84 1.56; N 1.17 3.14 -0.99"}, "host_atoms_displaced_over_1_Å_at_the_start": {"N": 3, "Si": 1, "Ta": 2}, "rise_in_the_cell's_pressure_on_insertion_GPa": 2.75, "estimated_change_at_a_relaxed_volume_eV": {"solution_energy": -0.18, "barrier": -0.22}, "at_the_top": {"neighbours": {"N": {"count": 3, "shortest_Å": 2.09, "mean_Å": 2.29}, "Si": {"count": 2, "shortest_Å": 2.4, "mean_Å": 2.58}, "Ta": {"count": 8, "shortest_Å": 2.65, "mean_Å": 3.08}}, "charge_e": 0.54, "volume_Å³": 15.1, "moment_μB": 0.0, "atoms_near": "N -1.12 -0.39 1.72; N 0.40 1.99 -0.46; Si 0.86 -1.70 -1.45; Ta -2.59 -0.53 0.12; Ta -0.04 -2.26 1.44; N -1.99 -0.01 -1.81; Ta -1.31 1.84 -1.54; Si 1.91 0.00 2.00; Ta 2.36 1.43 -0.14; Ta 2.73 -1.73 0.27; N 2.30 1.11 -2.30; Ta 0.57 -0.01 -3.43; Ta -1.29 -3.15 -0.83; Ta -0.05 -0.14 3.59"}, "moving_most_across_the_top": "the guest", "at_the_end": {"neighbours": {"N": {"count": 3, "shortest_Å": 2.05, "mean_Å": 2.11}, "Si": {"count": 2, "shortest_Å": 2.41, "mean_Å": 2.61}, "Ta": {"count": 8, "shortest_Å": 2.61, "mean_Å": 3.07}}, "charge_e": 0.74, "volume_Å³": 14.0, "moment_μB": 0.0}, "jump_Å": 3.0, "neighbours_left_behind": 10, "other_atoms_that_moved_over_1_Å": ["Ta 1.3", "Ta 1.1", "N 1.0"], "band": [[0.0, 0.0], [0.3, 0.39], [0.8, 0.95], [1.6, 0.14], [1.6, 0.06], [1.6, 0.77], [2.0, 1.11], [2.7, 1.86], [3.0, 1.93], [3.0, 1.82], [3.0, 1.55]], "other_bands'_tops_eV": ["2.04", "2.51 (unfinished)", "3.23 (unfinished)"], "moved_with_spin": false, "rise_in_the_cell's_pressure_from_start_to_top_GPa": 1.42}, "notes_on_the_results": {"doubts": ["The guest was still finding lower places when its search ended, so fewer ways out of the last were tried."]}}, {"cell": 3, "solution_energy_eV": {"r²SCAN": 0.74, "PBEsol": 0.38, "RPBE": 0.71}, "barrier_eV": {"r²SCAN": 1.57, "PBEsol": 1.66, "RPBE": 1.49}, "top_over_the_element_eV": {"r²SCAN": 2.31, "PBEsol": 2.04, "RPBE": 2.2}, "end_over_start_eV": {"r²SCAN": 1.23, "PBEsol": 1.3, "RPBE": 1.1}, "log10_of_the_hop's_rate_per_s": {"100 °C": {"r²SCAN": -8.3, "PBEsol": -9.6, "RPBE": -7.3, "spread": 2.3}, "400 °C": {"PBEsol": 0.7, "RPBE": 2.0}}, "host_settled_by_eV": {"r²SCAN": 0.23}, "in_r²SCAN": {"start's_distance_from_the_void_Å": 0.4, "at_the_start": {"neighbours": {"N": {"count": 2, "shortest_Å": 2.12, "mean_Å": 2.15}, "Si": {"count": 3, "shortest_Å": 2.49, "mean_Å": 2.59}, "Ta": {"count": 7, "shortest_Å": 2.62, "mean_Å": 2.97}}, "charge_e": 0.32, "volume_Å³": 15.2, "moment_μB": 0.0, "atoms_near": "N -1.42 1.07 1.16; N -0.22 -1.86 1.10; Si 1.50 1.80 -0.85; Si -1.08 -1.68 -1.68; Ta -0.18 0.68 -2.53; Ta 1.45 -2.21 -0.16; Si 2.62 0.06 0.42; Ta -2.00 -0.93 1.70; Ta -0.94 2.68 -0.04; Ta 0.92 -1.05 2.63; Ta -0.52 1.57 2.99; N -1.23 2.53 -2.05; Ta 2.82 -0.37 -2.09; N -1.04 -0.47 3.37; N 1.53 0.90 3.11"}, "host_atoms_displaced_over_1_Å_at_the_start": {"N": 1}, "rise_in_the_cell's_pressure_on_insertion_GPa": 1.51, "estimated_change_at_a_relaxed_volume_eV": {"solution_energy": -0.05, "barrier": -0.05}, "at_the_top": {"neighbours": {"N": {"count": 3, "shortest_Å": 2.03, "mean_Å": 2.08}, "Si": {"count": 1, "shortest_Å": 2.97, "mean_Å": 2.97}, "Ta": {"count": 8, "shortest_Å": 2.51, "mean_Å": 2.92}}, "charge_e": 0.58, "volume_Å³": 14.2, "moment_μB": 0.0, "atoms_near": "N 0.73 1.27 -1.41; N 0.45 -0.19 1.98; N -1.38 1.67 0.28; Ta -1.76 -1.61 -0.79; Ta 1.23 1.78 1.45; Ta 1.80 -0.58 -1.86; Ta -1.58 0.54 2.10; Si 0.59 -2.77 -0.88; Si 3.10 0.18 0.42; Ta -0.36 0.68 -3.09; Ta -2.71 1.09 -1.30; Ta -0.18 -2.09 2.45; Ta -0.52 2.98 -1.20"}, "moving_most_across_the_top": "the guest", "at_the_end": {"neighbours": {"N": {"count": 3, "shortest_Å": 1.98, "mean_Å": 2.05}, "Ta": {"count": 9, "shortest_Å": 2.43, "mean_Å": 2.9}}, "charge_e": 0.51, "volume_Å³": 14.2, "moment_μB": 0.0}, "jump_Å": 2.86, "neighbours_left_behind": 8, "other_atoms_that_moved_over_1_Å": [], "band": [[0.0, 0.0], [0.1, 0.2], [0.5, 0.34], [0.8, 0.23], [0.9, 0.2], [1.3, 0.92], [1.7, 1.13], [2.1, 1.35], [2.3], [2.6, 1.3], [2.9, 1.11]], "other_bands'_tops_eV": ["1.40", "2.38 (unfinished)", "2.24 (unfinished)"], "moved_with_spin": false, "rise_in_the_cell's_pressure_from_start_to_top_GPa": 0.65}}, {"cell": 3, "took_the_site_of_a_host_atom": "Si", "solution_energy_eV": {"r²SCAN": 0.21}, "barrier_eV": {"r²SCAN": 2.9, "PBEsol": 2.85, "RPBE": 2.81}, "top_over_the_element_eV": {"r²SCAN": 3.1, "PBEsol": 3.11, "RPBE": 3.08}, "end_over_start_eV": {"r²SCAN": 1.31, "PBEsol": 1.2, "RPBE": 1.26}, "log10_of_the_hop's_rate_per_s": {"100 °C": {"r²SCAN": -26.2, "PBEsol": -25.5, "RPBE": -25.1, "spread": 1.1}, "400 °C": {"r²SCAN": -8.5, "PBEsol": -8.2, "RPBE": -7.9, "spread": 0.6}}, "in_r²SCAN": {"start's_distance_from_the_void_Å": 2.0, "at_the_start": {"neighbours": {"N": {"count": 1, "shortest_Å": 2.18, "mean_Å": 2.18}, "Si": {"count": 4, "shortest_Å": 2.56, "mean_Å": 2.67}, "Ta": {"count": 9, "shortest_Å": 2.77, "mean_Å": 3.08}}, "charge_e": 0.15, "volume_Å³": 16.3, "moment_μB": 0.0}, "host_atoms_displaced_over_1_Å_at_the_start": {"Si": 2}, "rise_in_the_cell's_pressure_on_insertion_GPa": 2.52, "estimated_change_at_a_relaxed_volume_eV": {"solution_energy": -0.14, "barrier": 0.0}, "at_the_top": {"neighbours": {"N": {"count": 3, "shortest_Å": 2.23, "mean_Å": 2.4}, "Si": {"count": 3, "shortest_Å": 2.49, "mean_Å": 2.5}, "Ta": {"count": 8, "shortest_Å": 2.65, "mean_Å": 3.21}}, "charge_e": 0.49, "volume_Å³": 15.8, "moment_μB": 0.0, "atoms_near": "N 1.46 -1.38 -0.97; N 2.10 0.93 0.48; Si -0.35 -0.09 2.47; Si -1.95 1.36 -0.77; Si -0.33 0.87 -2.32; N -1.25 -2.28 -0.30; Ta 1.97 -1.32 1.18; Ta 2.33 0.52 -1.54; Ta -2.73 -0.28 1.15; Ta 0.45 -1.50 -2.92; Ta -1.09 -2.78 1.68; Ta 1.89 1.45 2.49; Ta 0.57 -3.32 -0.77"}, "moving_most_across_the_top": "the guest", "at_the_end": {"neighbours": {"N": {"count": 2, "shortest_Å": 2.08, "mean_Å": 2.13}, "Si": {"count": 3, "shortest_Å": 2.5, "mean_Å": 2.61}, "Ta": {"count": 8, "shortest_Å": 2.82, "mean_Å": 3.01}}, "charge_e": 0.33, "volume_Å³": 15.6, "moment_μB": 0.0}, "jump_Å": 2.62, "neighbours_left_behind": 7, "other_atoms_that_moved_over_1_Å": ["Ta 2.7", "N 1.0", "Si 1.0"], "band": [[0.0, 0.0], [0.1, 0.26], [0.2, 0.51], [0.4, 1.66], [0.3, 1.57], [0.3, 0.76], [0.2, 0.69], [0.7, 1.87], [1.6, 2.74], [2.5, 1.42], [2.6, 1.13]], "other_bands'_tops_eV": ["2.98 (unfinished)", "3.11 (unfinished)", "3.83 (unfinished)", "4.24 (unfinished)", "4.87 (unfinished)"], "moved_with_spin": false, "rise_in_the_cell's_pressure_from_start_to_top_GPa": -0.01}}], "run_times": ["a search for paths on the learned potential PET-MAD-S 1.6 (111 atoms): 4,564 s on 16 vCPUs (AMD EPYC).", "r²SCAN relaxations and elastic bands in our DFT code, for a guest in a void, 19 runs (111 atoms): 50 to 239 s each on one H200.", "searches for saddles and their ends with a learned potential, and not DFT, 12 runs (111 atoms): 60 to 171 s each on one shared H100.", "a search for paths on the learned potential PET-MAD-S 1.6, 4 runs (111 atoms): 821 to 3,054 s each on 4 vCPUs (AMD EPYC, Intel Xeon).", "searches for lower electronic states, and single points in r²SCAN, PBEsol and RPBE, in our DFT code, 9 runs (110 to 111 atoms): 40 to 130 s each on one H200.", "r²SCAN relaxations and elastic bands in our DFT code, for a guest in a void, 4 runs (111 atoms): 46 to 104 s each on one H100.", "searches for lower electronic states, and single points in r²SCAN, PBEsol and RPBE, in our DFT code, 2 runs (110 to 111 atoms): 39 to 113 s each on one H100.", "r²SCAN relaxation of an element's crystal in our DFT code (1 atoms): 9 s on 8 vCPUs (AMD EPYC).", "PBEsol relaxation of an element's crystal in our DFT code (1 atoms): 7 s on 8 vCPUs (AMD EPYC).", "RPBE relaxation of an element's crystal in our DFT code (1 atoms): 6 s on 8 vCPUs (AMD EPYC)."]}